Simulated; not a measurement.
{"formula": "Ru2AlSn", "space_group": "P4/mmm", "property": "relaxed structure and formation energy", "method": {"name": "r²SCAN", "program": "dft", "known_error": "On alloys and other crystals with few anions or none in our tests, it missed measured formation enthalpies by 0.05 eV per atom and volumes by 1.5% on average. Its competing phases and elements may have used any of our builds. Put on one zero, their energies agreed within 0.13 meV per atom in nine of ten, but about one magnetic run in fifty ended in another state."}, "notes": ["A learned potential took the relaxation's first steps, and DFT finished it. No distortion of lower symmetry was looked for, except any that an order of spins or orbitals brings, so the crystal may be unstable against one.", "The values with spin–orbit coupling rest on a further run, with no atom moved. All the others leave it out.", "The hull is built from a list of measured and predicted phases of these elements, in the same method. Most of those were relaxed by a learned potential and then loosely by DFT, which in a few left the potential's cell as it was.", "In our tests the cohesive energies of 22 transition metals missed by 0.4 eV per atom on average, and a compound carries its elements' errors in proportion.", "The states at the Fermi level are averaged over about 0.1 eV.", "The formation energy is relative to hcp Ru, fcc Al and grey Sn.", "r²SCAN puts grey tin, the reference for Sn, about 0.1 eV per atom too far below white tin, the metal (against the real difference in Mehl et al., arXiv:2010.07168). So a metal's formation energy can be about 0.1 eV too high for each Sn atom, as our fit to measured intermetallics also finds, with a wide scatter. That changes its energy above the hull only where elemental Sn is a competing phase."], "structure": {"cell": {"a": 4.368, "c": 3.109}, "sites": [["Ru", "2e", 0, 0.5, 0.5], ["Al", "1a", 0, 0, 0], ["Sn", "1c", 0.5, 0.5, 0]], "relaxed_in": "r²SCAN", "before_relaxation": {"source": "a calculated one from the Alexandria database", "space_group": "P4/mmm", "cell": {"a": 4.394, "c": 3.149}, "sites": [["Ru", "2e", 0, 0.5, 0.5], ["Al", "1a", 0, 0, 0], ["Sn", "1c", 0.5, 0.5, 0]]}}, "values": {"formation_energy_eV_per_atom": -0.398, "energy_above_hull_meV_per_atom": 21, "cohesive_energy_eV_per_atom": 5.26, "band_gap_eV": 0.0, "states_at_fermi_level_per_eV_per_atom": 0.32, "unenhanced_sommerfeld_coefficient_mJ_per_K2_per_mol_of_atoms": 0.76, "density_g_per_cm3": 9.74, "volume_Å3_per_atom": 14.83, "magnetic_order": "none", "formation_energy_with_spin_orbit_eV_per_atom": -0.394, "band_gap_with_spin_orbit_eV": 0.0, "states_at_fermi_level_with_spin_orbit_per_eV_per_atom": 0.34, "dimensions_of_bonding": 3, "is_polar": false, "nearest_neighbours_Å": {"Ru–Al": 2.68, "Ru–Sn": 2.68}, "neighbours": {"Ru": "4 Al at 2.68 Å, 4 Sn at 2.68 Å and 6 Ru (4 at 3.09 and 2 at 3.11 Å)", "Al": "8 Ru at 2.68 Å, 4 Sn at 3.09 Å and 2 Al at 3.11 Å", "Sn": "8 Ru at 2.68 Å, 4 Al at 3.09 Å and 2 Sn at 3.11 Å"}, "lowest_mixture_of_other_formulas": [{"formula": "RuAl", "space_group": "Pm-3m", "share_of_atoms": 0.5, "formation_energy_eV_per_atom": -0.712, "structure_is_from": "the Materials Project"}, {"formula": "Ru2Sn3", "space_group": "P-4c2", "share_of_atoms": 0.417, "formation_energy_eV_per_atom": -0.151, "structure_is_from": "the Materials Project"}, {"formula": "Ru", "share_of_atoms": 0.083}], "energy_above_that_mixture_meV_per_atom": 21}, "notes_on_the_results": {"notes": ["Another structure of this formula, one built by analogy with a form of Ru₂AlGe, in space group Fm-3m, lies 17 meV per atom below the crystal. That structure has a formation energy of −0.415 eV per atom and 14.8 Å³ per atom, and is listed with 4 atoms in its primitive cell. On its own mesh of k-points, that structure's gap is zero in r²SCAN.", "No lower state came from starting with parallel spins."]}, "run_times": {"relaxation_and_ground_state": ["The learned potential PET-MAD, first guess at the structure, which DFT may not use (4 atoms): 10 s on 4 vCPUs (AMD EPYC).", "r²SCAN single point, 4 runs (4 atoms): from 7 s (504 k-points, light settings) to 10 s (504 k-points, spin-polarised, light settings) on 4 vCPUs (Intel Xeon), summing to 37 s.", "r²SCAN relaxation (4 atoms, 576 k-points, 5 steps): 13 s on 4 vCPUs (Intel Xeon).", "r²SCAN relaxation (4 atoms, 3,388 k-points, 4 steps): 7 s on 16 vCPUs (Intel Xeon).", "r²SCAN single point with band energies (4 atoms, 784 k-points, bands at 333 k-points): 18 s on 4 vCPUs (Intel Xeon).", "r²SCAN single point with density of states (4 atoms, 2,662 k-points): 19 s on 4 vCPUs (Intel Xeon).", "r²SCAN+SOC single point with density of states (4 atoms, 2,662 k-points): 8 s on 16 vCPUs (AMD EPYC).", "Together these used 10 vCPU-minutes."]}}